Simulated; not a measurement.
{"formula": "Sr2CoSbO6", "space_group": "C2/m", "property": "surface energy and band edges", "of": {"face": "(1 1 1)", "termination": "2 O, with O at 1.06 Å beneath it as cut"}, "method": {"name": "r²SCAN+U (U = 2.3 eV on Co) on a slab, with HSE06 for the band edges that are marked so", "program": "dft", "known_error": "Magnets with a gap are untested, and on ten faces of other crystals ionisation energies were on average 0.8 eV too low in r²SCAN and 0.4 eV off in HSE06, and up to 1.7 and 1.1 too low. No slab in those tests had a U."}, "notes": ["The slab was started in the crystal's magnetic order, and no other was tried at the face.", "The band edges are the crystal's own, and leave out the face's states in the gap.", "The moments are sizes, for each element's outermost atoms, however deep those lie. Each is within a sphere whose radius is about 0.4 of its atom's shortest bond, so a change in that bond at the face changes the value by that alone.", "The cut breaks 27.0 Sr–O (2.63 to 3.12 Å), 4.5 Co–O (2.06 Å) and 4.5 Sb–O (2.00 Å) bonds per nm², for the two new faces together.", "In the slab's middle, the orbitals that have a U started from the crystal's own filling. Near its faces they went on from a thinner slab's, which had started from that too. The free atoms were slightly shaken. The outer ions' other fillings weren't searched, and one may lie lower.", "The slab is bare and stoichiometric. A learned potential (PET-OMat) chose its cut and starting positions, from which r²SCAN+U relaxed it, with its middle held. A reconstruction may have been missed.", "The values leave out spin–orbit coupling.", "The remaining notes are on the crystal's structure and ground state.", "In our tests on oxides, the gap in r²SCAN with a U missed measured ones by 0.5 eV on average, and was about as often too wide as too narrow.", "r²SCAN+U can choose the wrong magnetic order, or give one to a crystal that really has none."], "caution": "Some of these results are doubtful; see the notes after them.", "values": {"surface_energy_J_per_m2": 1.17, "ionisation_energy_eV": 6.53, "electron_affinity_eV": 4.95, "ionisation_energy_hse06_eV": 7.27, "electron_affinity_hse06_eV": 4.46, "gap_at_face_eV": 1.22, "filled_surface_states_above_valence_top_eV": 0.36, "tensile_surface_stress_averaged_over_directions_N_per_m": 0.1, "outer_atoms_move_out_from_slab_middle_A": {"O": -0.15}, "moment_within_spheres_of_topmost_atoms_μB": {"Co": 2.69}, "their_moment_within_spheres_in_the_crystal_μB": {"Co": 2.98}}, "structure": {"cell": {"a": 9.544, "b": 5.648, "c": 5.687, "beta": 126.13}, "sites": [["Sr", "4i", 0.2497, 0, 0.7481], ["Co", "2a", 0, 0, 0], ["Sb", "2d", 0, 0.5, 0.5], ["O", "4i", 0.2435, 0, 0.1934], ["O", "8j", 0.0271, 0.2548, 0.2837]], "relaxed_in": "r²SCAN+U (U = 2.3 eV on Co)", "starting_structure": "a calculated one from the Materials Project", "slab": {"atoms": 120, "thickness_A": 16.7, "surface_cell": {"a": 8.02, "b": 11.09, "gamma": 89.9}}}, "ground_state": {"method": "r²SCAN+U", "program": "dft", "energy_above_hull_meV_per_atom": 5, "magnetic_order": "antiferromagnetic", "kind_of_order_is_decided_in_this_method": false}, "notes_on_the_results": {"notes": ["Those differ slightly, which adds to the error of any difference between the runs, and can by itself fail a check.", "In HSE06 the crystal and the slab may have their open shells in different states, so its band edges are less sure.", "The surface stress isn't converged with thickness: a thinner slab gives -0.4 N/m."]}, "run_times": {"this_property": ["The learned potential PET-OMat, first guess at the structure, which DFT may not use (20 atoms): 9 s on 4 vCPUs (AMD EPYC).", "The learned potential PET-OMat, screening and relaxations of candidate slabs, 4 runs: from 2.1 min (at most 96 atoms, 1 face) to 11 min (at most 200 atoms, 3 faces) on 16 vCPUs (AMD EPYC), summing to 23 min.", "r²SCAN+U relaxation in a fixed cell, 8 runs (spin-polarised): from 54 s (20 atoms, 72 k-points, 5 steps) to 8.9 min (60 atoms, 6 k-points, cell with vacuum, 10 steps) on 16 vCPUs, summing to 28 min.", "r²SCAN+U single point (20 atoms, 54 k-points, spin-polarised): 76 s on 4 vCPUs (Intel Xeon).", "r²SCAN+U single point, 9 runs (spin-polarised): from 19 s (20 atoms, 72 k-points) to 3.8 min (100 atoms, 12 k-points, cell with vacuum) on 16 vCPUs (Intel Xeon), summing to 17 min.", "r²SCAN+U single point with band energies, 2 runs (spin-polarised, cell with vacuum): 11 min (100 atoms, 12 k-points, bands at 22 k-points) and 11 min (120 atoms, 6 k-points, bands at 17 k-points) on 16 vCPUs (Intel Xeon).", "r²SCAN+U single point with band energies (20 atoms, 36 k-points, bands at 1 k-point, spin-polarised): 41 s on 4 vCPUs (Intel Xeon).", "HSE06 single point with band energies (20 atoms, 36 k-points, bands at 7 k-points, spin-polarised): 1.8 min on 16 vCPUs (Intel Xeon).", "HSE06 single point (80 atoms, 4 k-points, spin-polarised, cell with vacuum): 2.8 h on 32 vCPUs (Intel Xeon).", "r²SCAN+U single point, with its SCF unconverged (100 atoms, 12 k-points, spin-polarised, cell with vacuum): 68 min on 16 vCPUs (Intel Xeon).", "r²SCAN+U single point (100 atoms, 12 k-points, spin-polarised, cell with vacuum): 2.9 h on 32 vCPUs (Intel Xeon).", "r²SCAN+U single point, out of memory (100 atoms, 60 k-points, spin-polarised, cell with vacuum): 15 s on 32 vCPUs (Intel Xeon).", "HSE06 single point, with its SCF unconverged (60 atoms, 6 k-points, spin-polarised, cell with vacuum): 29 min on 16 vCPUs (Intel Xeon).", "HSE06 single point, unfinished (60 atoms, 6 k-points, spin-polarised, cell with vacuum): 10 h on 16 vCPUs (Intel Xeon).", "Together these used 393 vCPU-hours.", "These runs were for 4 cuts of its faces together."]}}